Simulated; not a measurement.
{"fragment": "Si(CH3)2(CHCH2)", "formula": "SiC4H9", "face": "θ-CuAl₂(101)", "about": "Part of a network of reactions for the thermal atomic layer deposition of CuAl2 on itself. The slab was cut from the crystal at rev-vdW-DF2's lattice (a = 6.044, c = 4.870 Å), and is 6.3 Å thick, with its lowest 42% of atoms held and Al and Cu outermost. In rev-vdW-DF2 its surface energy is 20% above that of the lowest face that was tried, (001), at chemical potentials midway between those of the film's equilibria with its two neighbouring solids. In rev-vdW-DF2's tests of this slab with Cl, CO and an adatom, a finer k-mesh than the energies' moved an energy of adsorption by up to 0.03 eV (2.5%), a wider cell (where the site was the same) by 0.01 eV (1.1%), and more held layers by 0.11 eV (10.4%), where the percentages are of those energies' mean size. By rev-vdW-DF2's static energies this ending would take up more Al even at the film's Al-poor limit, so a lone fragment here binds to a face that would probably be partly covered. The film is taken to be this form of the crystal, though it may grow in another, or be amorphous.", "method": "Plane-wave PAW DFT. rev-vdW-DF2 made the structures and vibrations, from starts that learned potentials proposed, and r²SCAN+rVV10, optB88-vdW and RPBE are single points on those structures. optB88-vdW is close kin to rev-vdW-DF2, so their agreement shows little, and RPBE has no dispersion, so it binds large fragments too weakly. A star marks what is adsorbed. Each fragment is alone in its cell on a clean face, where a film that grows is crowded and rough. Energies are electronic, with no zero-point energy unless they say so. The slab is Al48Cu24, with its lowest 30 atoms held, in a cell of 1.41 nm² by 22.5 Å, with a dipole correction. Its k-mesh is 2×2 shifted for structures and 3×3 shifted for energies, which are extrapolated from a Gaussian smearing of 0.2 eV. Each energy had a search for lower electronic states. rev-vdW-DF2's also tested for a magnet, and the other methods have spin only where it found one. Free molecules and solids were relaxed in rev-vdW-DF2 too, in cells and meshes of their own, and each method has one cutoff for them and the slab. Atoms count as bonded within 1.22 times the sum of their covalent radii plus 0.1 Å, and hollows of different stacking aren't told apart. Wavenumbers are with the slab held still, so by the reduced mass the stretch of a bond to one of its atoms is too low, by up to about half where that atom is much the lighter.", "search": "The learned potential PET-MAD relaxed 112 starts, which were made by docking it at random sites. It then tried 96 changes to the lowest. Another learned potential relaxed 144 more starts. DFT relaxed 5 of the proposed structures.", "known_errors": ["Against 9 binding energies of H, O and small molecules on Ru, Rh and Ir, derived from measurements, the mean absolute error was 0.33 eV (29% of the mean size) in rev-vdW-DF2, 0.49 (43%) in r²SCAN+rVV10, 0.33 (29%) in optB88-vdW and 0.29 (25%) in RPBE. In rev-vdW-DF2, all of them were too strong. RPBE's error is mostly that of NH₃ and two alkanes, which it binds too weakly or not at all. In rev-vdW-DF2, 7 differences between them of over 0.2 eV (0.61 on average) were 25% off, and 100% had the right sign. So rev-vdW-DF2 missed our pass mark (0.2 eV and 25%, with differences under 50% off and 85% right in sign). Trends between faces are barely tested. No measured case had a halogen, a precursor or a large ligand, or was on Mo or a compound.", "A random 75 early fragments were searched again, about three times as hard and from another seed. In rev-vdW-DF2 that found a state over 0.1 eV lower (3% of a mean formation energy) in 6 of them, by at most 0.8 eV. The larger ones among them had had about 50 to 65 starts on PET-MAD, where later ones have 112."], "first_starts_that_became_something_else_on_PET-MAD": {"cyclo[CH2CHSi(CH3)2]*": 2}, "formation_energy_eV": {"reaction": "4 CH4(g) + SiH4(g) → Si(CH3)2(CHCH2)* + 5.5 H2(g)", "rev-vdW-DF2": 2.18, "r²SCAN+rVV10": 2.32, "optB88-vdW": 2.12, "RPBE": 3.64, "range": "1.52 eV, 59% of their mean size (0.20 eV without RPBE)", "signs": "agree"}, "in_rev-vdW-DF2": {"bonded": "C to 1 Al (×2); Si to 1 Al and 1 Cu", "bonds_to_the_slab_Å": {"C1–Al(s)": [2.01], "C4–Al(s)": [2.07], "Si6–Cu(s)": [2.55], "Si6–Al(s)": [2.65]}, "own_bonds_Å": {"C1–C4": 1.54, "C4–Si6": 1.88, "Si6–C7": 1.9, "Si6–C11": 1.89}, "bader_charge_e": -1.48, "bader_charges_e": {"C1": -0.63, "C4": -1.31, "Si6": 1.81, "C7": -0.7, "C11": -0.7}, "work_function_eV": {"clean": 4.6, "with_it": 4.3}, "d_band_centre_of_the_bonded_atoms_when_clean_eV": -3.3, "largest_move_of_a_slab_atom_Å": 0.36, "poses_and_their_eV_above_it_on_the_structures_mesh": [["C to 1 Al; C to 1 Cu; Si to 1 Al and 1 Cu", -0.01], ["C to 1 Al (×2); Si to 1 Al and 1 Cu", 0.0]], "structure_Å": "C1 0.00 0.00 1.57; H2 -0.35 -0.52 2.48; H3 1.10 -0.06 1.58; C4 -0.47 1.47 1.51; H5 0.13 2.11 2.20; Si6 -2.28 1.80 1.92; C7 -2.31 3.53 2.72; H8 -1.82 4.29 2.09; H9 -1.74 3.46 3.67; H10 -3.33 3.88 2.95; C11 -3.13 0.59 3.08; H12 -4.21 0.82 3.16; H13 -2.69 0.66 4.09; H14 -3.04 -0.45 2.73; Al(s) -0.56 -1.00 -0.07; Al(s) -0.15 2.34 -0.34; Cu(s) -2.45 0.75 -0.39; Al(s) -3.68 2.84 -0.07"}, "run_times": ["a search for a fragment's poses with the learned potential PET-MAD (86 atoms): 612 s on 16 vCPUs (AMD EPYC).", "relaxations with a learned potential, and not DFT (86 atoms): 33 s on one shared H100.", "rev-vdW-DF2 relaxation of a slab, 6 runs (72 to 86 atoms): 53 to 393 s each on 16 vCPUs (AMD EPYC, Intel Xeon).", "rev-vdW-DF2 single point on a slab, with a search for lower electronic states, 4 runs (72 to 86 atoms): 18 to 328 s each on 16 vCPUs (AMD EPYC, Intel Xeon).", "r²SCAN+rVV10 single point on a slab, with a search for lower electronic states, 2 runs (72 to 86 atoms): 117 to 152 s each on 16 vCPUs (AMD EPYC, Intel Xeon).", "optB88-vdW single point on a slab, with a search for lower electronic states, 2 runs (72 to 86 atoms): 28 to 50 s each on 16 vCPUs (AMD EPYC).", "RPBE single point on a slab, with a search for lower electronic states, 2 runs (72 to 86 atoms): 21 to 34 s each on 16 vCPUs (AMD EPYC).", "rev-vdW-DF2 force constants of an adsorbate by finite differences in the DFT code, 3 runs (86 atoms): 314 to 794 s each on 16 vCPUs (AMD EPYC, Intel Xeon)."]}